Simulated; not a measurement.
{"material": "HfO2 with Si on 3.12% of the cation sites and uncompensated vacancies on 3.12% of the O sites, stress-free", "series": ["HfO2 with 1 Si on cation sites and n uncompensated anion vacancies, in a cell of 32 formula units, stress-free: the number n changes", "Fluorite oxides with 1 Si on cation sites and 2 uncompensated anion vacancies, in a cell of 32 formula units, stress-free: the host changes", "HfO2 with 1 X on cation sites and 2 uncompensated anion vacancies, in a cell of 32 formula units, stress-free: the element X changes", "HfO2 with n Si on cation sites and 2 uncompensated anion vacancies, in a cell of 32 formula units, stress-free: the number n changes"], "method": "Plane-wave PAW DFT in our DFT code, with static nuclei, in a neutral periodic cell of 32 formula units, Hf31SiO62. Structures were searched with the learned potential PET-MAD, which also proposed the steps, and relaxed on r²SCAN+rVV10's forces at the k-point (¼, ¼, ¼). Values in r²SCAN, PBEsol and LDA are each relaxed again in that functional, on its own lattice, and HSE06's are single points on the r²SCAN+rVV10 structures. Energies, gaps and charges are taken on four k-points that include Γ, after a search for lower electronic states, which also tries spin in the main method, and in the others if the gap is narrow. A gap is between the last filled and the first empty level there, a defect's included. The smooth cutoff is centred at 570 eV, or 510 eV in HSE06. The cell's edges are free and its angles held. The polar phase's long axis is a, its polar and spacer layers alternate along b, and its polar axis is c. Space groups are those of the pure oxides. The starting state was tested for a plateau by relaxing its atoms further, towards 0.001 eV/Å, and then its cell if they moved, and any fall of over 0.5 meV per formula unit was kept. The reversed states and any minimum on a route weren't tested so. The cations are in one fixed quasi-random arrangement. Coordinations are Hoppe's effective ones, with their weighted bond lengths. The dopants' and vacancies' sites aren't searched again in the reversed state, so it can differ in energy. Uniform reversal is a climbing elastic band on which the rows of anions along c are held in step, as is the ions' net shift along a and b. The atoms are otherwise free. A barrier is its top over the starting state. That top wasn't tested for a second unstable direction, so a lower way may lie beside it. The polarisation is half the charge that a reversal moves along c, by Berry phases. Those phases, and the images' and the reversed state's energies, are at (¼, ¼, ¼). The steepest slope is the field along c at which the band's own path would run downhill throughout. Nothing is relaxed in a field, so it only estimates the intrinsic coercive field. Real films switch by nuclei and moving walls, at lower fields.", "known_errors": ["The checks against measurements give mean differences, for r²SCAN+rVV10 unless another method is named. Our marks were set beforehand. A value's is in brackets, and changes between compositions or stresses have to be within 50% of their size, with 80% going the right way.", "The polarisation by the tetragonal route, against spontaneous ones inferred from Y-doped HfO2 films: 12% off on 3 values (mark 20%). This met our marks.", "That polarisation, against √3 times the remanent one of (111) HfO2 films with Ce, Y or Zr: 2.1 times as large on 5 values (mark 20%); the changes are 46% off; 2 of 2 go the right way. This missed our marks. A remanent value counts only the part of a film that is polar and switches.", "The steepest slope of a uniform reversal's energy against its polarisation, on the route where it's least, against the coercive fields along c of (111) HfO2 films with Ce, Y or Zr: 7.7 times as large on 5 values (mark 50%). This missed our marks. Films switch by nuclei and moving walls.", "Barriers have no measured values. Other dopants weren't checked, nor the effects of vacancies or strain.", "VASP's r²SCAN+rVV10 differs by 4% on 22 barriers (of 74 meV per formula unit on average).", "In undoped crystals, on 24 barriers (of 106 meV per formula unit on average), the differences from the RPA are 5% for r²SCAN+rVV10, 7% for r²SCAN, 5% for PBEsol, 9% for LDA and 12% for HSE06.", "The free path is searched twice, the second time harder, and the lower sound one is kept. ", "Our DFT code warns that the Berry phases' mesh is coarse, but 2×2×4 k-points changed 15 polarisations by 0.3% at most.", "Another quasi-random arrangement of the dopants changed 48 uniform barriers by 11% on average, and 37 meV per formula unit at most."], "starting_state": {"r²SCAN+rVV10": {"a_b_c_A": [5.229, 4.997, 5.005], "volume_per_cation_site_A3": 32.69, "by_element": {"Si": {"coordination": 5.4, "bond_A": 1.81, "bader_charge_e": 3.3}, "Hf": {"coordination": 6.5, "bond_A": 2.126, "bader_charge_e": 2.65}, "O": {"coordination": 3.3, "bond_A": 2.106, "bader_charge_e": -1.38}}, "mean_anion_shifts_from_fluorite_A": {"tetragonal_along_a": 0.373, "polar_along_c": 0.284, "antipolar_along_c": 0.297}}, "gap_eV": {"r²SCAN+rVV10": 1.5, "HSE06": 2.1}}, "uniform_reversal": {"by the tetragonal structure": {"motion": "The threefold oxygens go back through their fluorite sites, and the same layers end polar.", "barrier_meV_per_formula_unit": {"r²SCAN+rVV10": 63.2, "r²SCAN": 57.9, "PBEsol": 64.3, "LDA": 68.3, "HSE06": 53.7}, "polarisation_uC_per_cm2": {"r²SCAN+rVV10": 51.3, "r²SCAN": 49.2, "PBEsol": 51.8, "LDA": 54.5}, "steepest_slope_as_a_field_there_and_back_MV_per_cm": {"r²SCAN+rVV10": [17.8, 15.0], "r²SCAN": [16.3, 13.7], "PBEsol": [19.3, 15.6], "LDA": [20.9, 16.4]}, "reversed_state's_energy_meV_per_formula_unit": {"r²SCAN+rVV10": 17.4, "r²SCAN": 16.3, "PBEsol": 16.4, "LDA": 18.2}, "r²SCAN+rVV10": {"tetragonal_minimum": "a distorted one, in which only 43% of the Hf and Zr that could have eight bonds keep them", "anions'_mean_travel_against_the_cations_A": 0.56, "effective_charge_of_an_anion_over_that_travel_e": -1.93, "images": {"charge_switched_uC_per_cm2": [0.0, 6.0, 13.0, 19.9, 26.5, 38.0, 48.2, 57.4, 67.3, 75.8, 86.9, 95.6, 102.5], "energy_meV_per_formula_unit": [0.0, 12.7, 37.3, 52.5, 57.4, 46.2, 36.3, 44.9, 58.2, 63.2, 54.1, 29.6, 17.4], "largest_force_left_eV_per_A": 0.07}}, "top": {"r²SCAN+rVV10": {"a_b_c_A": [5.224, 5.026, 5.039], "volume_per_cation_site_A3": 33.08, "by_element": {"Si": {"coordination": 4.0, "bond_A": 1.681, "bader_charge_e": 3.3}, "Hf": {"coordination": 6.1, "bond_A": 2.116, "bader_charge_e": 2.65}, "O": {"coordination": 3.0, "bond_A": 2.087, "bader_charge_e": -1.38}}, "mean_anion_shifts_from_fluorite_A": {"tetragonal_along_a": 0.337, "polar_along_c": -0.125, "antipolar_along_c": -0.115}}, "gap_eV": {"r²SCAN+rVV10": 1.65, "HSE06": 2.27}}}, "with the layers changing roles": {"motion": "The spacer layers turn polar as the polar ones turn into spacers. Halfway is the Pbcn structure, or the tetragonal one where the antipolar shift vanishes.", "barrier_meV_per_formula_unit": {"r²SCAN+rVV10": 71.6, "r²SCAN": 66.1, "PBEsol": 71.4, "LDA": 72.3, "HSE06": 63.1}, "polarisation_uC_per_cm2": {"r²SCAN+rVV10": 49.6, "r²SCAN": 47.3, "PBEsol": 50.4, "LDA": 53.4}, "steepest_slope_as_a_field_there_and_back_MV_per_cm": {"r²SCAN+rVV10": [18.8, 11.0], "r²SCAN": [17.4, 10.5], "PBEsol": [19.0, 10.4], "LDA": [19.7, 9.7]}, "reversed_state's_energy_meV_per_formula_unit": {"r²SCAN+rVV10": 36.3, "r²SCAN": 34.2, "PBEsol": 33.1, "LDA": 34.7}, "antipolar_shift_near_halfway_A": {"r²SCAN+rVV10": 0.02, "r²SCAN": -0.01, "PBEsol": 0.01, "LDA": 0.01}, "r²SCAN+rVV10": {"anions'_mean_travel_against_the_cations_A": 0.529, "effective_charge_of_an_anion_over_that_travel_e": -1.98, "images": {"charge_switched_uC_per_cm2": [0.0, 5.4, 10.7, 16.4, 22.7, 29.7, 38.1, 48.8, 59.9, 68.5, 73.9, 81.9, 87.8, 93.6, 99.3], "energy_meV_per_formula_unit": [0.0, 7.1, 25.0, 46.0, 60.9, 67.2, 65.2, 61.7, 64.3, 70.0, 71.5, 64.9, 52.0, 40.9, 36.3], "largest_force_left_eV_per_A": 0.07}}, "top": {"r²SCAN+rVV10": {"a_b_c_A": [5.217, 5.033, 5.023], "volume_per_cation_site_A3": 32.97, "by_element": {"Si": {"coordination": 4.0, "bond_A": 1.7, "bader_charge_e": 3.29}, "Hf": {"coordination": 6.1, "bond_A": 2.12, "bader_charge_e": 2.65}, "O": {"coordination": 3.1, "bond_A": 2.092, "bader_charge_e": -1.38}}, "mean_anion_shifts_from_fluorite_A": {"tetragonal_along_a": 0.322, "polar_along_c": -0.11, "antipolar_along_c": 0.095}}, "gap_eV": {"r²SCAN+rVV10": 1.58, "HSE06": 2.18}}}, "across the cation planes": {"motion": "The threefold oxygens go on through a plane of cations, by the Pbcm structure. That moves charge the opposite way to the other two routes.", "barrier_meV_per_formula_unit": {"r²SCAN+rVV10": 163.3, "r²SCAN": 177.8, "PBEsol": 161.4, "LDA": 153.5, "HSE06": 194.2}, "polarisation_uC_per_cm2": {"r²SCAN+rVV10": 72.2, "r²SCAN": 73.5, "PBEsol": 71.8, "LDA": 71.3}, "steepest_slope_as_a_field_there_and_back_MV_per_cm": {"r²SCAN+rVV10": [17.8, 18.1], "r²SCAN": [19.1, 17.3], "PBEsol": [18.1, 17.6], "LDA": [17.7, 17.9]}, "reversed_state's_energy_meV_per_formula_unit": {"r²SCAN+rVV10": 13.2, "r²SCAN": 10.3, "PBEsol": 11.3, "LDA": 15.3}, "r²SCAN+rVV10": {"anions'_mean_travel_against_the_cations_A": 0.726, "effective_charge_of_an_anion_over_that_travel_e": -2.1, "images": {"charge_switched_uC_per_cm2": [0.0, 10.9, 27.5, 48.6, 72.3, 90.2, 105.8, 118.2, 127.0, 133.6, 138.5, 141.2, 143.6, 144.9, 144.4], "energy_meV_per_formula_unit": [0.0, 18.2, 74.9, 138.3, 163.3, 150.0, 120.3, 91.7, 65.5, 42.6, 25.2, 16.1, 13.5, 13.3, 13.2], "largest_force_left_eV_per_A": 0.08}}, "top": {"r²SCAN+rVV10": {"a_b_c_A": [5.251, 4.967, 4.879], "volume_per_cation_site_A3": 31.82, "by_element": {"Si": {"coordination": 4.8, "bond_A": 1.766, "bader_charge_e": 3.28}, "Hf": {"coordination": 6.1, "bond_A": 2.119, "bader_charge_e": 2.64}, "O": {"coordination": 3.0, "bond_A": 2.089, "bader_charge_e": -1.37}}, "mean_anion_shifts_from_fluorite_A": {"tetragonal_along_a": 0.396, "polar_along_c": 0.634, "antipolar_along_c": 0.642}}, "gap_eV": {"r²SCAN+rVV10": 1.56, "HSE06": 2.15}}}}, "easiest_uniform_route": {"r²SCAN+rVV10": "by the tetragonal structure", "r²SCAN": "by the tetragonal structure", "PBEsol": "by the tetragonal structure", "LDA": "by the tetragonal structure", "HSE06": "by the tetragonal structure"}, "lowest_free_path_found": {"no_result": "PET-MAD would relax an uncompensated vacancy as a charged one, so it searched for a free path with those filled. "}, "changes": {"from": "HfO2 with Si on 3.12% of the cation sites, stress-free", "the barrier to uniform reversal by the tetragonal structure, in meV per formula unit": {"r²SCAN+rVV10": 25.4, "PBEsol": 24.1, "LDA": 26.1, "HSE06": 21.3, "methods_agree_on_the_sign": "yes among these, but there is no value in r²SCAN", "note": "The other case's record lists a doubt on this."}, "the barrier to uniform reversal with the layers changing roles, in meV per formula unit": "Not compared, as the two cases' bands pass by different structures halfway.", "the barrier to uniform reversal across the cation planes, in meV per formula unit": {"r²SCAN+rVV10": -16.8, "r²SCAN": -14.9, "PBEsol": -15.2, "LDA": -16.6, "HSE06": -15.2, "methods_agree_on_the_sign": "yes"}, "the polarisation that reverses by the tetragonal structure, in μC/cm²": {"r²SCAN+rVV10": 2.4, "r²SCAN": 2.8, "PBEsol": 2.4, "LDA": 2.2, "methods_agree_on_the_sign": "yes"}, "the polarisation that reverses across the cation planes, in μC/cm²": {"r²SCAN+rVV10": -1.1, "r²SCAN": -1.4, "PBEsol": -1.1, "LDA": -0.8, "methods_agree_on_the_sign": "yes"}}, "r²SCAN+rVV10_structure_at_the_top_by_the_tetragonal_structure": {"cell_A": [[10.448, 0.0, 0.0], [0.0, 10.052, 0.0], [0.0, 0.0, 10.079]], "fractional_positions": {"Si": "0.0014 0.0027 0.0075", "Hf": "0.9818 0.0017 0.5235; 0.0123 0.2455 0.2643; 0.0073 0.2385 0.7780; 0.9911 0.5075 0.0264; 0.9818 0.5100 0.5200; 0.0072 0.7674 0.2501; 0.0062 0.7489 0.7754; 0.2683 0.0139 0.2822; 0.2631 0.0045 0.7831; 0.2536 0.2556 0.0262; 0.2261 0.2472 0.5316; 0.2456 0.5092 0.2710; 0.2498 0.5051 0.7725; 0.2576 0.7586 0.0188; 0.2326 0.7519 0.5196; 0.5081 0.0056 0.0285; 0.4890 0.0069 0.5357; 0.5042 0.2599 0.2881; 0.5118 0.2380 0.7922; 0.4970 0.4958 0.0360; 0.4871 0.4957 0.5368; 0.4989 0.7452 0.2859; 0.5029 0.7372 0.7813; 0.7534 0.9888 0.2738; 0.7575 0.0065 0.7818; 0.7591 0.2364 0.0113; 0.7379 0.2418 0.5287; 0.7619 0.4857 0.2735; 0.7610 0.5041 0.7817; 0.7329 0.7409 0.0400; 0.7295 0.7383 0.5339", "O": "0.1722 0.1475 0.1717; 0.0992 0.1182 0.4081; 0.1393 0.1123 0.6643; 0.1024 0.0999 0.9201; 0.1031 0.3790 0.1225; 0.1616 0.3582 0.3713; 0.0697 0.3537 0.6198; 0.1677 0.3406 0.8626; 0.1445 0.6390 0.1345; 0.0868 0.6197 0.3813; 0.1392 0.6121 0.6360; 0.0975 0.5994 0.8820; 0.0834 0.8926 0.0977; 0.1613 0.8627 0.3602; 0.0742 0.8527 0.6138; 0.1721 0.8407 0.8555; 0.4200 0.1282 0.1636; 0.3548 0.1430 0.4147; 0.3925 0.1315 0.6668; 0.3637 0.1251 0.9152; 0.3498 0.3861 0.1409; 0.4072 0.4041 0.3797; 0.3257 0.3913 0.6262; 0.4095 0.3800 0.8922; 0.3970 0.6365 0.1414; 0.3371 0.6450 0.3862; 0.3875 0.6365 0.6466; 0.3537 0.6270 0.8948; 0.3401 0.8944 0.1339; 0.4126 0.8963 0.3852; 0.3260 0.8955 0.6260; 0.4130 0.8805 0.8898; 0.6702 0.1023 0.1257; 0.6021 0.1181 0.3994; 0.6414 0.1106 0.6555; 0.6029 0.3612 0.1421; 0.6563 0.3682 0.3931; 0.5776 0.3481 0.6330; 0.6612 0.3607 0.8849; 0.6423 0.6126 0.1661; 0.5838 0.6274 0.4205; 0.6373 0.6091 0.6645; 0.6051 0.6178 0.9119; 0.5918 0.8602 0.1427; 0.6604 0.8599 0.3870; 0.5760 0.8544 0.6353; 0.6646 0.8716 0.8948; 0.9273 0.1149 0.1033; 0.8494 0.1361 0.3806; 0.8894 0.1356 0.6455; 0.8561 0.3674 0.1347; 0.9155 0.3851 0.3748; 0.8244 0.3952 0.6250; 0.9105 0.3831 0.8831; 0.8928 0.6210 0.1569; 0.8334 0.6195 0.4103; 0.8889 0.6344 0.6558; 0.8558 0.6450 0.9041; 0.8451 0.8688 0.1359; 0.9118 0.8911 0.3712; 0.8296 0.8901 0.6260; 0.9298 0.9211 0.8803"}}, "run_times": ["tighter r²SCAN+rVV10 relaxations of the phases in our DFT code, 5 runs (94 atoms): 159 to 728 s each on 8 vCPUs (AMD EPYC, Intel Xeon).", "one route's r²SCAN+rVV10 relaxations and elastic bands in our DFT code, with starts and steps from PET-MAD, 4 runs (94 atoms): 1,919 to 5,203 s each on 8 vCPUs (AMD EPYC).", "a search for paths with PET-MAD, and its r²SCAN+rVV10 saddles in our DFT code, 2 runs (94 atoms): 1,251 to 2,081 s each on 16 vCPUs (AMD EPYC).", "r²SCAN+rVV10 single points in our DFT code, with a search for lower electronic states and Bader charges (94 atoms): 2,721 s on 16 vCPUs (AMD EPYC).", "the phases, bands and saddle relaxed again in r²SCAN, in our DFT code, with steps from PET-MAD (94 atoms): 5,092 s on 8 vCPUs (AMD EPYC).", "tighter r²SCAN relaxations of the phases in our DFT code (94 atoms): 910 s on 8 vCPUs (AMD EPYC).", "r²SCAN single points in our DFT code, with a search for lower electronic states (94 atoms): 920 s on 16 vCPUs (Intel Xeon Platinum 8488C).", "the phases, bands and saddle relaxed again in PBEsol, in our DFT code, with steps from PET-MAD (94 atoms): 3,303 s on 8 vCPUs (AMD EPYC).", "tighter PBEsol relaxations of the phases in our DFT code (94 atoms): 261 s on 8 vCPUs (AMD EPYC).", "PBEsol single points in our DFT code, with a search for lower electronic states (94 atoms): 130 s on 16 vCPUs (AMD EPYC).", "the phases, bands and saddle relaxed again in LDA, in our DFT code, with steps from PET-MAD (94 atoms): 3,931 s on 8 vCPUs (AMD EPYC).", "tighter LDA relaxations of the phases in our DFT code (94 atoms): 362 s on 8 vCPUs (Intel Xeon).", "LDA single points in our DFT code, with a search for lower electronic states (94 atoms): 153 s on 16 vCPUs (Intel Xeon).", "HSE06 single points in our DFT code, with a search for lower electronic states (94 atoms): 262 s on one H200.", "r²SCAN+rVV10 single points in our DFT code, with a search for lower electronic states and Berry phases (94 atoms): 1,951 s on 16 vCPUs (AMD EPYC).", "r²SCAN single points in our DFT code, with a search for lower electronic states and Berry phases (94 atoms): 2,149 s on 16 vCPUs (AMD EPYC).", "PBEsol single points in our DFT code, with a search for lower electronic states and Berry phases (94 atoms): 523 s on 16 vCPUs (AMD EPYC).", "LDA single points in our DFT code, with a search for lower electronic states and Berry phases (94 atoms): 1,061 s on 16 vCPUs (Intel Xeon)."]}